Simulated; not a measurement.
{"formula": "KCaPrBr6", "space_group": "P-31c", "property": "relaxed structure and formation energy", "method": {"name": "r²SCAN+rVV10", "program": "our DFT code"}, "notes": ["A learned potential took the relaxation's first steps, and DFT finished it. No distortion of lower symmetry was looked for, except any that an order of spins or orbitals brings, so the crystal may be unstable against one.", "The hull is built from a list of measured and predicted phases of these elements, in the same method. Most of those were relaxed by a learned potential and then loosely by DFT, which in a few left the potential's cell as it was.", "The formation energy is relative to bcc K, fcc Ca, double hcp Pr and solid Br₂.", "Our list of phases has no other structure of this formula, so none was compared.", "Pr is calculated as trivalent, with its 4f electrons held in the core, so their moment and levels are left out. Its PAW file is pslibrary's, regenerated with an added f projector that was set by agreement with VASP.", "Holding 4f in the core leaves false steps in formation energy from one lanthanide to the next. The energy above the hull mostly cancels these steps. A frozen 4f shell overstates the lanthanides' contraction. In our r²SCAN tests against measured cells, insulators' volumes were typically 2% too large with Pr or Nd and 1 to 2% too small with Dy to Tm, against 0.5% too large with Y, La or Lu.", "The gap in r²SCAN+rVV10 is usually too narrow, but the 4f levels that are left out, above all Pr's and Tb's, can really lie inside a wide gap, and make the real one narrower still."], "values": {"formation_energy_eV_per_atom": -2.15, "energy_above_hull_meV_per_atom": 48, "band_gap_eV": 4.65, "gap_is_direct": false, "least_direct_gap_eV": 4.71, "density_g_per_cm3": 3.52, "volume_Å3_per_atom": 36.67, "magnetic_order_without_4f_moments": "none", "dimensions_of_bonding": 3, "is_polar": false, "nearest_neighbours_Å": {"Ca–Br": 2.88, "Pr–Br": 2.92, "K–Br": 3.25}, "neighbours": {"K": "6 Br at 3.25 Å [KBr₆ octahedron, angles 86 to 94°]", "Ca": "6 Br at 2.88 Å [CaBr₆ octahedron, angles 84 to 95°]", "Pr": "6 Br at 2.92 Å [PrBr₆ octahedron, angles 83 to 95°]", "Br": "1 Ca at 2.88 Å, 1 Pr at 2.92 Å and 1 K at 3.25 Å"}, "lowest_mixture_of_other_formulas": [{"formula": "KCaBr3", "space_group": "Cmcm", "share_of_atoms": 0.556, "formation_energy_eV_per_atom": -2.205, "structure_is_from": "the Materials Project"}, {"formula": "PrBr3", "space_group": "P6_3/m", "share_of_atoms": 0.444, "formation_energy_eV_per_atom": -2.19, "structure_is_from": "the Materials Project"}], "energy_above_that_mixture_meV_per_atom": 48}, "structure": {"cell": {"a": 7.494, "c": 13.572}, "sites": [["K", "2b", 0, 0, 0], ["Ca", "2c", "1/3", "2/3", 0.25], ["Pr", "2d", "2/3", "1/3", 0.25], ["Br", "12i", 0.0035, 0.3674, 0.1285]], "relaxed_in": "r²SCAN+rVV10", "before_relaxation": {"source": "a calculated one from the Alexandria database", "space_group": "P-31c", "cell": {"a": 7.61, "c": 14.291}, "sites": [["K", "2b", 0, 0, 0], ["Ca", "2c", "1/3", "2/3", 0.25], ["Pr", "2d", "2/3", "1/3", 0.25], ["Br", "12i", 0.0012, 0.3684, 0.1343]]}}, "notes_on_the_results": {"notes": ["Through its 6 Br, Ca shares edges with 3 Pr. Through its 6 Br, Pr shares edges with 3 Ca. That count leaves out K.", "No moments survive from a start with parallel spins.", "The band gap is indirect, from Γ to M. The least direct gap lies at M."], "on_the_method": {"known_error": "On compounds with a large volume per atom in our tests, it missed measured formation enthalpies by 0.06 eV per atom and volumes by 1.7% on average. Its competing phases and elements may have used any of our builds. Put on one zero, their energies agreed within 0.13 meV per atom in nine of ten, but about one magnetic run in fifty ended in another state."}}, "run_times": {"relaxation_and_ground_state": ["The learned potential PET-OMat, first guess at the structure, which DFT may not use (18 atoms): 6 s on 4 vCPUs (Intel Xeon).", "Our DFT code, r²SCAN+rVV10 single point (18 atoms, 18 k-points, spin-polarised): 51 s on 4 vCPUs (Intel Xeon).", "Our DFT code, r²SCAN+rVV10 relaxation, 2 runs (18 atoms): 12 s (75 k-points, 2 steps) and 13 s (18 k-points, 7 steps) on 16 vCPUs.", "Our DFT code, r²SCAN+rVV10 single point with band energies, 2 runs (18 atoms, 18 k-points): 11 s (bands at 10 k-points) and 18 s (bands at 29 k-points) on 16 vCPUs (Intel Xeon).", "Together these used 18 vCPU-minutes."]}}